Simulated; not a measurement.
{"formula": "AgFe(CO3)2", "space_group": "R-3", "property": "magnetocrystalline anisotropy and orbital moments", "method": {"name": "r²SCAN with spin–orbit coupling, in the projected form, by second variation", "program": "dft", "known_error": "On insulators with first-row d³ or high-spin d⁵ ions in our tests, it missed the measured anisotropy by up to 0.35 meV per magnetic atom. On eight of those in the DFT code, second variation missed by up to 0.13 meV, which was half of that crystal's measured value, and gave the wrong sign for one with a tiny anisotropy. r²SCAN has no unique form for spins that can tilt. On 60 random magnets with small cells, in the DFT code but with older PAW data and coarser k-meshes, the spin–orbit part in its multicollinear form, which we trust less, differed from the projected form's by a median of 21%, and had the other sign for 6. In the projected form, second variation came within 10% of self-consistent runs for 56 of the 58 of those that had both."}, "notes": ["These values belong to the calculated collinear order, which may well not be the real one, and another order would have others.", "The anisotropy is for 0 K, and includes the dipolar energy. We haven't tested the orbital moments against measurements.", "The remaining notes are on the crystal's structure and ground state.", "A non-collinear magnetic order, of which none was calculated, may be lower.", "In our tests on oxides, the gap in r²SCAN with a U missed measured ones by 0.5 eV on average, and was about as often too wide as too narrow.", "r²SCAN+U can choose the wrong magnetic order, or give one to a crystal that really has none."], "structure": {"cell": {"a": 4.797, "c": 16.345}, "sites": [["Ag", "3a", 0, 0, 0], ["Fe", "3b", 0, 0, 0.5], ["C", "6c", 0, 0, 0.2366], ["O", "18f", 0.0418, 0.2861, 0.2378]], "relaxed_in": "r²SCAN+U (U = 2.5 eV on Fe)", "starting_structure": "a calculated one from the Alexandria database"}, "values": {"anisotropy_constant_MJ_per_m3": 0.065, "anisotropy_energy_meV_per_magnetic_atom": 0.044, "easy_axis": "b", "hard_axis": "[1 0.50 −0.05]", "direction_is_clear_of_the_known_error": false, "orbital_moments_μB": {"spins along b": {"Fe": 0.019}, "spins along [0.82 0.42 1]": {"Fe": 0.019}}}, "ground_state": {"method": "r²SCAN+U", "program": "dft", "energy_above_hull_meV_per_atom": 0, "magnetic_order": "antiferromagnetic"}, "notes_on_the_results": {"notes": ["In the calculated order, spins are opposed in 2/3 of the Fe–Fe pairs at 4.80 Å and in 2/3 at 6.11 Å. The real crystal's pattern can be another.", "Spin–orbit coupling is added to the collinear state by second variation. In r²SCAN the spin moments within atomic spheres are Fe ±3.94, O ±0.06 μB. This calculation leaves out the U, so its moments and gap differ from the ground state's. Without spin–orbit coupling, and on a rough k-mesh, the gap is about 1.1 eV.", "The easiest direction comes out as b. Spins along [0.82 0.42 1] cost 0.044 meV per magnetic atom more, and along [1 0.50 −0.05], the hardest, 0.058. The barrier between the first two is K = 0.065 MJ/m³. K is less than semilocal functionals usually miss by in an insulator, so which direction is easier isn't settled. The order has less symmetry than the crystal, and this is for the domain whose spins are reversed by the shortest step along [110] and kept by that along b.", "In meV per magnetic atom, the energy along [0.82 0.42 1] less that along b is made of +0.0280 from spin–orbit coupling in second variation and +0.0157 from the dipolar fields between the atoms (without a sample's shape). Half the change in each element's spin–orbit energy is Ag +0.0322, Fe −0.0032, C −0.0005, O −0.0020. That splits what two elements cause together equally between them, and would add up to the first part if second order were exact.", "Orbital moments are means over a site's atoms, projected on orthogonalised (Löwdin) atomic orbitals, in second variation, and positive where parallel to the atom's spin.", "The dipolar part is summed over the spin density of the run without spin–orbit coupling. It leaves out each atom's field on itself, taking an atom to be all the points that lie nearest to it. With touching spheres as the atoms, it would be +0.0149 meV per magnetic atom, in place of +0.0157.", "In its projected form, r²SCAN sees the spin density only along the direction that is being tested, so a tilt of the spins away from that direction has no exchange field.", "The finest k-mesh has 384 points, with a smearing of 0.05 eV. The directions are compared by their free energies at that smearing. The PAW data and the cutoff, of 594 eV, are the defaults of the DFT code."]}, "run_times": {"this_property": ["r²SCAN single point (20 atoms, 48 k-points, spin-polarised): 24 s on 4 vCPUs (Intel Xeon).", "NumPy and SciPy, dipolar sum over the spin density: 11 s on 4 vCPUs (Intel Xeon).", "r²SCAN single point with force-theorem magnetic anisotropy, continued from the converged state, 2 runs (20 atoms, 48 k-points, spin-polarised): 90 s and 5.1 min (384-point k-mesh for the non-self-consistent bands) on 4 vCPUs (Intel Xeon).", "Together these used 29 vCPU-minutes."]}}